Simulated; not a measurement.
{"formula": "KNaLi2(SO4)2", "space_group": "P2_12_12_1", "property": "Bader charges", "method": {"name": "r²SCAN, with Bader's analysis of the density", "program": "our DFT code", "known_error": "In our tests on over 100 crystals, our DFT code's and VASP's mean charges of an element differed by 0.01 e in the median, and by about 0.3 e at most, in perchlorates, where our DFT code's match a calculation with all the electrons."}, "notes": ["A Bader charge is not an oxidation state: in a salt it's usually smaller, and in an alloy it also counts how the atoms share the space.", "Our own script averages the atoms' charges, and gives any maximum of the density on a bond between two like atoms of a non-metal or metalloid to those atoms.", "The remaining notes are on the crystal's structure and ground state.", "The gap in r²SCAN is typically 20 to 30% too narrow, by our tests."], "structure": {"cell": {"a": 4.918, "b": 7.747, "c": 18.937}, "sites": [["K", "4a", 0.0014, 0.0539, 0.072], ["Na", "4a", 0.0169, 0.2524, 0.2746], ["Li", "4a", 0.0068, 0.7457, 0.9097], ["Li", "4a", 0.0363, 0.1014, 0.8604], ["S", "4a", 0.0091, 0.549, 0.0589], ["S", "4a", 0.0342, 0.9675, 0.7077], ["O", "4a", 0.0189, 0.0702, 0.5183], ["O", "4a", 0.1078, 0.2004, 0.4042], ["O", "4a", 0.1335, 0.8091, 0.6718], ["O", "4a", 0.1317, 0.8897, 0.419], ["O", "4a", 0.1323, 0.1209, 0.6682], ["O", "4a", 0.1523, 0.9731, 0.7795], ["O", "4a", 0.1955, 0.4628, 0.5763], ["O", "4a", 0.2336, 0.532, 0.2896]], "relaxed_in": "r²SCAN", "starting_structure": "a calculated one from the Materials Project"}, "values": {"mean_charges_e": {"K": 0.89, "Na": 0.91, "Li": 0.91, "S": 4.08, "O": -1.47}, "mean_basin_volumes_Å3": {"K": 19.6, "Na": 9.0, "Li": 3.1, "S": 3.5, "O": 17.0}}, "ground_state": {"method": "r²SCAN", "program": "our DFT code", "energy_above_hull_meV_per_atom": 0, "magnetic_order": "none"}, "run_times": {"this_property": ["Our DFT code, r²SCAN single point with Bader charges (56 atoms, 56 k-points): 45 s on 16 vCPUs (AMD EPYC)."]}}